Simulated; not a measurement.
{"formula": "CsTlAl2Cl8", "space_group": "R-3", "property": "relaxed structure and formation energy", "method": {"name": "r²SCAN+rVV10", "program": "our DFT code"}, "notes": ["A learned potential took the relaxation's first steps, and DFT finished it. No distortion of lower symmetry was looked for, except any that an order of spins or orbitals brings, so the crystal may be unstable against one.", "The values with spin–orbit coupling rest on a further run, with no atom moved. All the others leave it out. In our tests on six compounds, our DFT code and VASP differed by 0.01 eV per atom on average in the coupling's effect on the formation energy.", "The hull is built from a list of measured and predicted phases of these elements, in the same method. Most of those were relaxed by a learned potential and then loosely by DFT, which in a few left the potential's cell as it was.", "Without spin–orbit coupling, which lowers free atoms of Tl, Pb, Bi and Po, the cohesive energy is too high.", "A label such as Cl1 counts that element's sites, in the structure's order.", "The formation energy is relative to bcc Cs, hcp Tl, fcc Al and Cl₂ molecules.", "Our list of phases has no other structure of this formula, so none was compared.", "Without spin–orbit coupling, the gap in r²SCAN+rVV10 of a halide of Tl or Pb is typically about 10% too narrow.", "With spin–orbit coupling a gap in r²SCAN+rVV10 is usually too narrow, so it needn't be nearer the real one than the gap without."], "values": {"formation_energy_eV_per_atom": -1.914, "energy_above_hull_meV_per_atom": 10, "cohesive_energy_eV_per_atom": 3.67, "band_gap_eV": 5.28, "gap_is_direct": true, "least_direct_gap_eV": 5.28, "density_g_per_cm3": 3.1, "volume_Å3_per_atom": 30.1, "magnetic_order": "none", "formation_energy_with_spin_orbit_eV_per_atom": -1.898, "band_gap_with_spin_orbit_eV": 4.86, "least_direct_gap_with_spin_orbit_eV": 4.86, "dimensions_of_bonding": 3, "is_polar": false, "nearest_neighbours_Å": {"Al–Cl": 2.15, "Tl–Cl": 3.22, "Cs–Cl": 3.54}, "neighbours": {"Cs": "12 Cl (6 at 3.54 and 6 at 3.87 Å) [CsCl₁₂ cuboctahedron]", "Tl": "6 Cl at 3.22 Å [TlCl₆ octahedron]", "Al": "4 Cl at 2.15 Å [AlCl₄ tetrahedron]", "Cl1": "1 Al at 2.15 Å and 3 Cs at 3.87 Å", "Cl2": "1 Al at 2.15 Å, 1 Tl at 3.22 Å and 1 Cs at 3.54 Å"}, "lowest_mixture_of_other_formulas": [{"formula": "CsAlCl4", "space_group": "Pnma", "share_of_atoms": 0.5, "formation_energy_eV_per_atom": -2.144, "structure_is_from": "the Materials Project"}, {"formula": "TlAlCl4", "space_group": "P2_1/c", "share_of_atoms": 0.5, "formation_energy_eV_per_atom": -1.705, "structure_is_by_analogy": true}], "energy_above_that_mixture_meV_per_atom": 10}, "structure": {"cell": {"a": 6.704, "c": 27.842}, "sites": [["Cs", "3a", 0, 0, 0], ["Tl", "3b", 0, 0, 0.5], ["Al", "6c", 0, 0, 0.2561], ["Cl", "6c", 0, 0, 0.3331], ["Cl", "18f", 0.0046, 0.4031, 0.4365]], "relaxed_in": "r²SCAN+rVV10", "before_relaxation": {"source": "a calculated one from the Alexandria database", "space_group": "R-3", "cell": {"a": 6.9, "c": 30.005}, "sites": [["Cs", "3a", 0, 0, 0], ["Tl", "3b", 0, 0, 0.5], ["Al", "6c", 0, 0, 0.2547], ["Cl", "6c", 0, 0, 0.3264], ["Cl", "18f", 0.0157, 0.3983, 0.4358]]}}, "notes_on_the_results": {"notes": ["Through its 6 Cl, Tl shares corners with 6 Al. Through its 4 Cl, Al shares corners with 3 Tl. That count leaves out Cs.", "No moments survive from a start with parallel spins.", "The band gap is direct, at the zone-boundary point k = (0, 0, 1.5). The valence bands are as high at a point near k = (0.05, 0.1, 1.42), to within 0.01 eV. Here k is in the reciprocal axes of the conventional cell."], "on_the_method": {"known_error": "On compounds with a large volume per atom in our tests, it missed measured formation enthalpies by 0.06 eV per atom and volumes by 1.7% on average. Its competing phases and elements may have used any of our builds. Put on one zero, their energies agreed within 0.13 meV per atom in nine of ten, but about one magnetic run in fifty ended in another state."}}, "run_times": {"relaxation_and_ground_state": ["The learned potential PET-MAD, first guess at the structure, which DFT may not use (12 atoms): 23 s on 4 vCPUs (AMD EPYC).", "Our DFT code, r²SCAN+rVV10 single point, 2 runs (12 atoms): 7 s (25 k-points) and 10 s (32 k-points, spin-polarised) on 4 vCPUs (AMD EPYC).", "Our DFT code, r²SCAN+rVV10 relaxation, 2 runs (12 atoms): 8 s (108 k-points, 2 steps) and 11 s (32 k-points, 7 steps) on 16 vCPUs (AMD EPYC).", "Our DFT code, r²SCAN+rVV10 single point with band energies (12 atoms, 32 k-points, bands at 52 k-points): 4 s on 16 vCPUs (AMD EPYC).", "Our DFT code, r²SCAN+rVV10 single point with band energies (12 atoms, 32 k-points, bands at 18 k-points): 12 s on 4 vCPUs (AMD EPYC).", "Our DFT code, r²SCAN+rVV10+SOC single point with band energies, 2 runs (12 atoms, 25 k-points): 8 s (bands at 10 k-points) and 8 s (with a search for the band edges over many further k-points) on 16 vCPUs (AMD EPYC).", "Together these used 14 vCPU-minutes."]}}